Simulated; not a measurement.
{"formula": "HfZrO4", "space_group": "P-1", "property": "band gap under pressure", "method": {"name": "r²SCAN, from cells of slightly less and more volume with the shape and atoms relaxed, at 0 K", "program": "dft", "known_error": "In our tests of r²SCAN on nine mostly stiff crystals without moments, the gap's dE/d ln V was on average 1.0 eV from the measured one and its dE/dP 7 meV per GPa, though a soft crystal's error per GPa can be many times that."}, "notes": ["The slopes leave out spin–orbit coupling, which can change them.", "The remaining notes are on the crystal's structure and ground state.", "The gap in r²SCAN is typically 20 to 30% too narrow, by our tests."], "caution": "Some of these results are doubtful; see the notes after them.", "structure": {"cell": {"a": 5.134, "b": 5.204, "c": 5.313, "alpha": 89.89, "beta": 80.57, "gamma": 89.85}, "sites": [["Hf", "2i", 0.223, 0.4588, 0.2084], ["Zr", "2i", 0.2246, 0.0427, 0.7095], ["O", "2i", 0.0505, 0.7553, 0.9783], ["O", "2i", 0.052, 0.7404, 0.4781], ["O", "2i", 0.429, 0.1673, 0.3436], ["O", "2i", 0.4319, 0.3343, 0.8448]], "relaxed_in": "r²SCAN", "starting_structure": "an ordered model of a disordered alloy, made by putting other elements into a structure from the Materials Project or the Crystallography Open Database and relaxing it with the learned potential PET-OMat"}, "values": {"gap_slope_with_pressure_meV_per_GPa": null, "gap_slope_with_log_volume_eV": null, "least_direct_gap_slope_with_log_volume_eV": null, "hydrostatic_bulk_modulus_GPa": 185}, "ground_state": {"method": "r²SCAN", "program": "dft", "energy_above_hull_meV_per_atom": 0, "band_gap_eV": 4.31, "band_gap_with_spin_orbit_eV": 4.31, "magnetic_order": "none"}, "notes_on_the_results": {"notes": ["With 2% less and more volume (steps of 0.02 in ln V), and the shape and atoms relaxed, the pressure changes by +3.45 and −3.94 GPa, which is a bulk modulus of 185 GPa. Each 1% of volume changes a by 0.42%, b by 0.06% and c by 0.56%, and the angles too.", "The r²SCAN gap changes by +58 meV when squeezed and by +9 meV when stretched. Those make no single slope. The squeezed side alone gives a dE/d ln V of −2.88 eV and the stretched side 0.45, and neither counts as a result.", "The least direct gap changes by +59 meV when squeezed and by +4 meV when stretched. Those make no single slope. The squeezed side alone gives a dE/d ln V of −2.95 eV and the stretched side 0.18, and neither counts as a result."]}, "run_times": {"this_property": ["r²SCAN relaxation in a fixed cell, 11 runs (12 atoms, 280 k-points): from 7 s (1 step) to 32 s (5 steps) on 16 vCPUs (AMD EPYC), summing to 4.3 min.", "r²SCAN single point with band energies, 3 runs (12 atoms, 72 k-points, bands at 105 k-points): 6 to 7 s each on 16 vCPUs (AMD EPYC), summing to 20 s.", "Together these used 74 vCPU-minutes."]}}